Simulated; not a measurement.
{"formula": "SrAu2(SO4)4", "space_group": "Fddd", "property": "refractive index and optical absorption", "method": {"name": "r²SCAN by independent particles, moved to HSE06's gap, without excitons, local fields, phonons or spin–orbit coupling", "program": "dft", "known_error": "In our tests on 54 crystals with direct gaps over 1.2 eV, it missed the refractive index measured below the gap by 3% on average, while Abbe numbers were about a quarter too high, and absorption near the edge was often only half the measured."}, "notes": ["Local fields, which are strong in a molecule or a molecular ion, would lower the index most along its bonds, and can halve the birefringence. If p, d or f levels of Au form a band edge, spin–orbit coupling mixes them, which can brighten a weak or forbidden transition, though not one that parity forbids, and can shrink the spread between polarisations.", "If this gap lies between the filled and the empty d levels of Au, excitations within that shell can absorb light far below it.", "The onsets share the error of HSE06's gap. In our one test on a compound with trivalent Cu, Ag or Au, the mixed-valent AgO, HSE06's gap was a few tenths of an eV narrower than the measured one, though it often overstates other metals' gaps between d levels.", "The remaining notes are on the crystal's structure and ground state.", "In our tests on compounds of Rh, Ir, Pd, Pt or Au with oxygen or a halogen, the gap in r²SCAN was typically 30 to 50% narrower than HSE06's, which may itself be too wide."], "caution": "Some of these results are doubtful; see the notes after them.", "structure": {"origin_choice": 2, "cell": {"a": 9.839, "b": 15.754, "c": 19.2}, "sites": [["Sr", "8a", 0.125, 0.125, 0.125], ["Au", "16d", 0.5, 0.5, 0.5], ["S", "32h", 0.0483, 0.3054, 0.9897], ["O", "32h", 0.0268, 0.3674, 0.7127], ["O", "32h", 0.0734, 0.0134, 0.2127], ["O", "32h", 0.0831, 0.0383, 0.6992], ["O", "32h", 0.1011, 0.3224, 0.3127]], "relaxed_in": "r²SCAN", "starting_structure": "a calculated one from the Materials Cloud three-dimensional crystals database, as copied in the data set Massive Atomic Diversity"}, "values": {"refractive_index_at_long_wavelengths": 1.76, "electronic_permittivity": 3.11, "refractive_index_at_589_nm": 1.83, "refractive_index_at_589_nm_by_polarisation": {"along a": 1.89, "along b": 1.95, "along c": 1.63}, "birefringence_at_long_wavelengths": 0.256, "birefringence_at_589_nm": 0.319, "abbe_number": 15, "onset_of_direct_absorption_at_1_per_μm_eV": 3.71, "onset_above_band_gap_eV": 0.21, "onset_of_direct_absorption_at_10_per_μm_eV": 3.85, "direct_absorption_at_589_nm_per_μm": 0, "efficiency_of_an_ideal_solar_cell_0.5_μm_thick_by_direct_absorption_percent": 0.5}, "ground_state": {"method": "r²SCAN", "program": "dft", "energy_above_hull_meV_per_atom": 0, "magnetic_order": "none"}, "notes_on_the_results": {"notes": ["Every transition is moved up by 1.28 eV, which makes the least direct gap 3.55 eV, as in HSE06. The band gap in HSE06 is 3.50 eV, and without phonons nothing is absorbed between the two.", "The transition across r²SCAN's least direct gap, at Γ, is forbidden or nearly so: its Kane energy 2|p|²/m is under 0.01 eV. The first transition at that point whose mean Kane energy is 1 eV or more lies 0.92 eV higher.", "Some polarisation reaches 1 per μm at 3.70 eV, and at 3.93 eV all of them do, a spread of 0.23 eV. By axis, it is first reached at 3.70 eV along a, 3.80 eV along b and 3.93 eV along c.", "Up to 11 eV, the mean ε₂, smoothed, has peaks of 7.3 at 4.4 eV, 1.5 at 5.9 eV, 0.91 at 6.6 eV and 1.6 at 7.2 eV.", "Spin–orbit coupling, which is left out, widens the least direct gap by 0.08 eV, and may move the onsets by as much.", "In hindsight, the test on AgO probably shows no error of HSE06's."]}, "run_times": {"this_property": ["HSE06 single point with band energies (46 atoms, 3×3×3 k-mesh, bands at 5 k-points): 58 s on 32 vCPUs (AMD EPYC).", "r²SCAN single point with independent-particle optics, 2 runs (46 atoms, 3×3×3 k-mesh): 24 s (1 k-point for the optics, 78 empty bands) and 4.3 min (161 empty bands) on 16 vCPUs (AMD EPYC).", "Together these used 1.8 vCPU-hours."]}}